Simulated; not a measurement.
{"formula": "AgAuF6", "space_group": "R-3", "property": "Seebeck coefficient against doping and temperature", "of": {"carriers": "electrons"}, "method": {"name": "Boltzmann equation at a constant relaxation time, on r²SCAN's bands with spin–orbit coupling", "program": "The DFT code and BoltzTraP2 26.3.1", "known_error": "In our tests on 18 doped crystals with gaps under 1 eV in r²SCAN, it missed 76 measured coefficients by 24 μV/K in the median, and nine in ten by under 100."}, "notes": ["BoltzTraP2 interpolated the bands from 587 k-points that symmetry leaves distinct, and misses further points near the edges by about 1 meV.", "Each mass is that of one parabolic band with as many electrons and the same conductivity or Seebeck coefficient. Those are of the electrons alone, and count the undoped crystal's own among them.", "The values without an axis are for grains of all orientations side by side.", "While one sign of carrier conducts, the coefficient depends on how the relaxation time changes with energy, and not on its length. The second set of values has scattering in proportion to the density of states, which in doped crystals missed measurements by more, nearly always falling short, and sometimes had the wrong sign.", "Doping only moves the Fermi level in the static crystal's bands, which is crude at 10²¹ per cm³. Phonon drag and polarons are left out, and whether the crystal can be so doped or so heated isn't calculated.", "The remaining notes are on the crystal's structure and ground state.", "r²SCAN puts Cu's and Ag's filled d levels too high, so such a compound's gap is typically 1 to 2 eV too narrow, and can close."], "caution": "Some of these results are doubtful; see the notes after them.", "structure": {"cell": {"a": 5.664, "c": 14.55}, "sites": [["Ag", "3a", 0, 0, 0], ["Au", "3b", 0, 0, 0.5], ["F", "18f", 0.023, 0.4284, 0.2445]], "relaxed_in": "r²SCAN", "starting_structure": "a calculated one from the Alexandria database"}, "values": {"net_doping_per_cm3": [1e+18, 1e+19, 1e+20, 1e+21], "seebeck_coefficient_microvolt_per_K": {"300 K": [-680, -481, -285, -108], "600 K": [-559, -558, -363, -172], "900 K": [42, -230, -392, -205]}, "seebeck_coefficient_with_scattering_by_density_of_states_microvolt_per_K": {"300 K": [-647, -449, -256, -86], "600 K": [-607, -524, -328, -138], "900 K": [-105, -318, -362, -174]}, "seebeck_coefficient_by_axis_microvolt_per_K": {"a": {"300 K": [-679, -481, -285, -108], "600 K": [-538, -557, -362, -172], "900 K": [71, -206, -391, -205]}, "c": {"300 K": [-680, -482, -286, -108], "600 K": [-595, -559, -364, -173], "900 K": [-11, -271, -394, -205]}}, "conductivity_over_relaxation_time_1e18_per_ohm_m_s": {"300 K": [0.021, 0.21, 2.1, 22], "600 K": [0.027, 0.22, 2.2, 22], "900 K": [0.37, 0.41, 2.2, 21]}, "conductivity_over_relaxation_time_by_axis_1e18_per_ohm_m_s": {"a": {"300 K": [0.02, 0.2, 2.0, 20], "600 K": [0.025, 0.2, 2.0, 20], "900 K": [0.36, 0.39, 2.0, 19]}, "c": {"300 K": [0.024, 0.24, 2.4, 25], "600 K": [0.03, 0.25, 2.5, 26], "900 K": [0.39, 0.46, 2.5, 24]}}, "undoped_seebeck_coefficient_microvolt_per_K": {"600 K": 166, "900 K": 77}, "undoped_seebeck_coefficient_with_scattering_by_density_of_states_microvolt_per_K": {"600 K": -75, "900 K": -73}, "undoped_seebeck_coefficient_by_axis_microvolt_per_K": {"a": {"600 K": 213, "900 K": 105}, "c": {"600 K": 73, "900 K": 24}}, "undoped_conductivity_over_relaxation_time_1e18_per_ohm_m_s": {"600 K": 0.017, "900 K": 0.37}, "undoped_conductivity_over_relaxation_time_by_axis_1e18_per_ohm_m_s": {"a": {"600 K": 0.017, "900 K": 0.36}, "c": {"600 K": 0.017, "900 K": 0.39}}, "undoped_carriers_of_each_sign_per_cm3": {"600 K": 3.2e+17, "900 K": 7.7e+18}, "fermi_level_above_the_conduction_band_bottom_eV": {"300 K": [-0.14, -0.08, -0.02, 0.08], "600 K": [-0.33, -0.21, -0.09, 0.06], "900 K": [-0.38, -0.34, -0.18, 0.02]}, "conductivity_mass_in_electron_masses": {"300 K": [1.3, 1.3, 1.3, 1.3], "600 K": [1.3, 1.3, 1.3, 1.3], "900 K": [1.3, 1.3, 1.3, 1.3]}, "seebeck_mass_in_electron_masses": {"300 K": [4.2, 4.2, 4.2, 3.9], "600 K": [3.9, 3.9, 3.9, 3.7], "900 K": [3.5, 3.5, 3.5, 3.4]}, "highest_power_factor_over_relaxation_time_1e10_W_per_m_K2_s": {"300 K": 26, "600 K": 65, "900 K": 89}, "doping_at_that_power_factor_per_cm3": {"300 K": 6e+20, "600 K": 1e+21, "900 K": 1e+21}, "seebeck_coefficient_at_that_power_factor_microvolt_per_K": {"300 K": -142, "600 K": -172, "900 K": -205}, "gap_of_these_bands_eV": 0.81}, "ground_state": {"method": "r²SCAN", "program": "dft", "energy_above_hull_meV_per_atom": 0, "magnetic_order": "none"}, "notes_on_the_results": {"notes": ["The undoped crystal's own electrons and holes change the coefficient by 10 μV/K or more up to 10¹⁸ per cm³ at 600 K and up to 10¹⁹ at 900 K, and the second set's often at heavier doping and lower temperature too. Those values, of which some even have their sign reversed, hang on the gap, and on giving electrons and holes the same relaxation time. r²SCAN usually makes a gap too narrow. HSE06 gives these bands a gap of 1.39 eV.", "The bands have a gap of 0.81 eV, against a gap of 0.79 eV without spin–orbit coupling.", "Within 0.3 eV of their bottom, the conduction bands have minima at a point near k = (0, 0.39, 0.82) (6 valleys). Here k is in the reciprocal axes of the conventional cell. Valleys with a barrier of under 15 meV between them count as one.", "The undoped values hang on the gap, and the coefficient above all on the assumption that electrons and holes have the same relaxation time. At 600 and 900 K the two sets disagree even in its sign, so the bands alone don't settle it. At 300 K the gap is too wide for the sums to give them.", "The highest power factor is sought among the dopings of 10¹⁷ to 10²¹ per cm³ that give the coefficient the carriers' own sign, and leave the Fermi level within 0.5 eV of the gap. At 600 and 900 K it is still rising at one of those limits."]}, "run_times": {"this_property": ["r²SCAN+SOC single point with band energies, 3 runs (8 atoms, 5×5×5 k-mesh): from 10 s (bands at 60 k-points) to 30 s (bands at 303 k-points) on 16 vCPUs (AMD EPYC), summing to 62 s.", "BoltzTraP2, band interpolation and Boltzmann transport (8 atoms, 5 bands, 587 irreducible k-points): 6 s on 4 vCPUs (Intel Xeon).", "BoltzTraP2, band interpolation and search for valleys (8 atoms, 5 bands, 587 irreducible k-points): 4 s on 4 vCPUs (Intel Xeon).", "Together these used 17 vCPU-minutes."]}}